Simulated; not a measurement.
{"formula": "Cu2V2O7", "space_group": "C2/c", "property": "a calculation that gave no result", "of": {"calculation": "magnetocrystalline anisotropy", "settings": {"functional": "r2SCAN", "self-consistent": false}}, "method": {"name": "magnetocrystalline anisotropy, for the crystal as relaxed in r²SCAN+U (U = 3 eV on Cu and 1 eV on V)", "program": "dft"}, "notes": ["The remaining notes are on the crystal's structure and ground state.", "A crystal with this formula and space group has been made, but this one began from another, predicted structure, and needn't have the same arrangement of atoms.", "In our tests on ten oxides and oxychlorides of divalent Cu, the gap in r²SCAN with a U missed measured ones by 0.4 eV on average, and was from 1.0 too narrow to 0.4 too wide.", "r²SCAN+U can choose the wrong magnetic order, or give one to a crystal that really has none."], "structure": {"cell": {"a": 7.599, "b": 10.371, "c": 6.959, "beta": 105.42}, "sites": [["Cu", "8f", 0.2195, 0.0154, 0.0445], ["V", "8f", 0.2109, 0.244, 0.7035], ["O", "4e", 0, 0.7086, 0.25], ["O", "8f", 0.1354, 0.1774, 0.1232], ["O", "8f", 0.1839, 0.3499, 0.4853], ["O", "8f", 0.2084, 0.077, 0.7825]], "relaxed_in": "r²SCAN+U (U = 3 eV on Cu and 1 eV on V)", "starting_structure": "a calculated one from the Alexandria database"}, "ground_state": {"method": "r²SCAN+U", "program": "dft", "energy_above_hull_meV_per_atom": 64, "magnetic_order": "antiferromagnetic"}, "notes_on_the_results": {"notes": ["The anisotropy is not settled, since second variation couldn't be solved, and self-consistent runs alone aren't made for an order of so low a symmetry. The finest k-mesh has 45 points, with a smearing of 0.05 eV.", "The remaining notes are on the crystal's structure and ground state.", "The crystal lies 64 meV per atom above another structure of this formula, a measured one (COD 9009357) in space group C2/c too but with its atoms arranged differently."]}, "run_times": {"this_calculation": ["r²SCAN single point with force-theorem magnetic anisotropy, stopped by an error (22 atoms, 45 k-points, spin-polarised): 66 s on 16 vCPUs (AMD EPYC).", "r²SCAN single point (22 atoms, 45 k-points, spin-polarised): 2.2 min on 4 vCPUs (Intel Xeon).", "pymatgen, Ewald sums of magnetic dipoles: 1 s on 4 vCPUs (AMD EPYC).", "Together these used 26 vCPU-minutes."]}}